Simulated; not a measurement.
{"formula": "Rh5IrAl6", "space_group": "Cmmm", "property": "plasma frequency and Fermi velocity", "method": {"name": "r²SCAN", "program": "The DFT code and BoltzTraP2 26.3.1", "known_error": "In our tests on 28 metals, its plasma frequencies missed the measured ones by 13% in the median and were mostly too high, most of all in the magnets Fe and FeSn, at 1.7 and 2.6 times the measured."}, "notes": ["BoltzTraP2 interpolated the bands from 4048 irreducible k-points. The sums over the Fermi surface are at 300 K, without spin–orbit coupling. The plasma frequency is Drude's, unscreened. All electrons are taken to have one mean free path λ, which isn't calculated. Correlations that make electrons heavier are left out."], "structure": {"cell": {"a": 4.218, "b": 12.652, "c": 5.955}, "sites": [["Rh", "2a", 0, 0, 0], ["Rh", "4i", 0, 0.3332, 0], ["Rh", "4j", 0, 0.3332, 0.5], ["Ir", "2d", 0, 0, 0.5], ["Al", "4l", 0, 0.5, 0.2491], ["Al", "8n", 0, 0.167, 0.2494]], "relaxed_in": "r²SCAN", "starting_structure": "a calculated one from the Alexandria database"}, "values": {"plasma_frequency_eV": 4.72, "rms_fermi_velocity_1e5_m_per_s": 6.8, "resistivity_times_mean_free_path_1e-16_ohm_m2": 18.2, "lowest_plasma_frequency_eV": 4.61, "highest_plasma_frequency_eV": 4.8, "resistivity_times_mean_free_path_along_best_axis_1e-16_ohm_m2": 17.5, "resistivity_times_mean_free_path_along_worst_axis_1e-16_ohm_m2": 18.8}, "ground_state": {"method": "r²SCAN", "program": "dft", "energy_above_hull_meV_per_atom": 2, "magnetic_order": "none"}, "notes_on_the_results": {"notes": ["The plasma frequency is 4.80 eV along a, 4.74 along b and 4.61 along c, with a root mean square of 4.72. On their own k-mesh, these sums have 0.24 states per eV and atom at the Fermi level.", "The resistivity times λ is 17.5 × 10⁻¹⁶ Ω m² along a, 18.3 along c and 18.8 along b, with a harmonic mean of 18.2."]}, "run_times": {"this_property": ["r²SCAN single point with band energies, 13 runs (12 atoms, 320 k-points): from 10 s (bands at 99 k-points) to 20 s (bands at 1,012 k-points) on 16 vCPUs (AMD EPYC), summing to 3.2 min.", "BoltzTraP2, band interpolation and Boltzmann transport, 4 runs (12 atoms, 8 bands): from 12 s (99 irreducible k-points) to 31 s (1,530 irreducible k-points) on 4 vCPUs (AMD EPYC), summing to 72 s.", "BoltzTraP2, band interpolation and Boltzmann transport (12 atoms, 8 bands, 4,048 irreducible k-points): 91 s on 32 vCPUs (AMD EPYC).", "Together these used 1.8 vCPU-hours."]}}